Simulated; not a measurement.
{"formula": "Pt2AgZn2", "space_group": "P4/mbm", "property": "electric field gradients and quadrupole couplings", "method": {"name": "r²SCAN", "program": "dft", "known_error": "These runs use's own PAW data, which differ from the ground state's."}, "notes": ["The gradients are for atoms at rest. Vzz is the tensor's principal value of largest size. A coupling is the size of eQVzz/h, for the isotope's tabulated quadrupole moment Q (Stone, IAEA, INDC(NDS)-0833, 2021).", "Spin–orbit coupling is left out, which can move the gradients at and beside Pt. In our tests it moved some heavy elements' by next to nothing, and Bi's in Bi₂Se₃ by over half.", "We haven't compared a gradient at Pt with measurement, so the known error doesn't cover it."], "caution": "Some of these results are doubtful; see the notes after them.", "values": {"sites": {"Pt": {"Vzz_1e21_V_per_m2": -14.6, "asymmetry": 0.93, "Vzz_axis": "along c (towards a neighbouring Pt)"}, "Ag": {"Vzz_1e21_V_per_m2": 6.56, "asymmetry": 0.0}, "Zn": {"Vzz_1e21_V_per_m2": -5.43, "asymmetry": 0.7, "isotope": "67Zn", "quadrupole_coupling_size_MHz": 16.0, "highest_NQR_line_MHz": 4.45}}}, "structure": {"cell": {"a": 7.406, "c": 2.827}, "sites": [["Pt", "4g", 0.1387, 0.6387, 0], ["Ag", "2a", 0, 0, 0], ["Zn", "4h", 0.3408, 0.8408, 0.5]], "relaxed_in": "r²SCAN", "starting_structure": "a calculated one from the Alexandria database"}, "ground_state": {"method": "r²SCAN", "program": "dft", "energy_above_hull_meV_per_atom": 83, "magnetic_order": "none"}, "notes_on_the_results": {"notes": ["By Löwdin's projections in the DFT code, Pt's d orbitals hold 9.35 electrons, and dxy + dx²−y² − (dxz + dyz)/2 − dz² is +0.07, with z along the axis of Vzz. These counts move charge from anions to cations, so they compare only between sites with like neighbours, and to about 0.03 electron. A positive imbalance makes Vzz more positive, but uneven p orbitals, which aren't counted, often outweigh it.", "The gradient at Pt is what is left of large parts that cancel.", "At Ag and Zn, a coarser mesh of k-points may change the gradient by up to a quarter, or by 0.04 × 10²¹ V/m² where it is small.", "Where the asymmetry is near 1, Vzz's sign and axis say little."]}, "run_times": {"this_property": ["r²SCAN single point with electric field gradients (10 atoms, 2,592 k-points): 1.9 min on 4 vCPUs (Intel Xeon).", "r²SCAN single point with electric field gradients on a coarser k-mesh as a check (10 atoms, 1,152 k-points): 50 s on 4 vCPUs (Intel Xeon).", "r²SCAN single point (10 atoms, 550 k-points): 27 s on 4 vCPUs (Intel Xeon).", "Together these used 13 vCPU-minutes."]}}